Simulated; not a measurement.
{"formula": "C5H6N4O", "space_group": "P2_1/c", "property": "band gap", "method": {"name": "HSE06, without phonons or spin–orbit coupling, but for the values that name the coupling", "program": "dft", "known_error": ""}, "notes": ["Coordinates of k are in the reciprocal axes of the conventional cell."], "caution": "The crystal's structure or ground state is in some doubt; see the notes after the results.", "structure": {"cell": {"a": 7.184, "b": 7.926, "c": 10.031, "beta": 100.6}, "sites": [["C", "4e", 0.0855, 0.1416, 0.3439], ["C", "4e", 0.1259, 0.2245, 0.9332], ["C", "4e", 0.2426, 0.2412, 0.5564], ["C", "4e", 0.2595, 0.5351, 0.9964], ["C", "4e", 0.3298, 0.7083, 0.0284], ["H", "4e", -0.0023, 0.1593, 0.2446], ["H", "4e", 0.0719, 0.0991, 0.9071], ["H", "4e", 0.2879, 0.1603, 0.1305], ["H", "4e", 0.293, 0.7236, 0.331], ["H", "4e", 0.3779, 0.5705, 0.4422], ["H", "4e", 0.4592, 0.0776, 0.7437], ["O", "4e", 0.4656, 0.5892, 0.6621], ["N", "4e", 0.1512, 0.5139, 0.8743], ["N", "4e", 0.2995, 0.6771, 0.4261], ["N", "4e", 0.3099, 0.0867, 0.5886], ["N", "4e", 0.4097, 0.7415, 0.1524]], "relaxed_in": "r²SCAN+rVV10", "starting_structure": "a measured one from the Crystallography Open Database"}, "values": {"band_gap_eV": 3.51, "gap_type": "indirect", "valence_top_at": "zone-boundary point k = (0.5, 0.5, −0.5)", "conduction_bottom_at": "zone-boundary point k = (0.5, 0, 0)", "least_direct_gap_eV": 3.58, "least_direct_gap_at": "zone-boundary point k = (0.5, 0, 0)", "band_gap_with_spin_orbit_eV": 3.51}, "ground_state": {"method": "r²SCAN+rVV10", "program": "dft", "energy_above_hull_meV_per_atom": 282, "band_gap_eV": 2.54, "magnetic_order": "none"}, "notes_on_the_results": {"notes": ["Spin–orbit coupling doesn't change the gap in r²SCAN on this structure, and so is taken not to change HSE06's.", "The remaining notes are on the crystal's structure and ground state.", "Its volume ends 5% smaller than in the measured structure from which it began. The calculation leaves out thermal and zero-point expansion.", "Learned potentials relaxed some other structures of this formula and put them higher, and DFT didn't calculate them, so one may still be lower."]}, "run_times": {"this_property": ["HSE06 single point with band energies (64 atoms, 24 k-points, bands at 4 k-points): 43 s on 32 vCPUs (Intel Xeon).", "r²SCAN single point, 2 runs (64 atoms): 8 s (72 k-points) and 15 s (24 k-points) on 16 vCPUs.", "r²SCAN single point with band energies, 2 runs (64 atoms, 24 k-points): 23 s (bands at 22 k-points) and 34 s (bands at 56 k-points) on 16 vCPUs (Intel Xeon).", "r²SCAN+SOC single point with band energies (64 atoms, 24 k-points, with a search for the band edges over many further k-points): 13 s on 16 vCPUs (AMD EPYC).", "Together these used 48 vCPU-minutes.", "Of these, the runs added for a study of the band edges with spin–orbit coupling (methods run: r²SCAN, r²SCAN+SOC) used 25 vCPU-minutes.", "A calculation may also rest on runs that weren't added for it."]}}